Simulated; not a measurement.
{"formula": "ScMnIn5", "space_group": "P4/mmm", "property": "orbital make-up of the electronic states", "method": {"name": "r²SCAN, with Löwdin's projections of the states", "program": "our DFT code", "known_error": "In our tests on 61 crystals, our DFT code and VASP agreed within 0.05 eV on a centre and 1 point on a share nine times in ten, but another choice of orbitals often changes a share by 10 to 60% of itself, and typically moves a centre by 0.1 eV, or by 0.3 for an early metal's d and 0.7 for a metal's p."}, "notes": ["Our DFT code projects the states on free atoms' orbitals, made orthogonal by Löwdin's method, and our own script averages over energy, so counts and shares are approximate.", "A shell's centre is the mean energy of the middle 80% of its filled states, over all its element's atoms, and its marks are the means around their 10% and 90% points. Its count includes its share of the bonds, so a formally empty shell has one too.", "Energies are from the Fermi level, and states are counted down to −12 eV, or −17 for Sc 3d, In 5s and In 5p. A shell may have gaps between its marks, so its centre is a mean and needn't be a level. Weight in a distant band can pull a mark far out, and the centre too.", "Densities of states are of both spins, and are converged to about 5%, except beside narrow peaks and in dips. Those at the Fermi level are averaged over about 0.1 eV, so beside a steep edge they take in its tail.", "The rest of the states lies in shells that aren't named, such as most elements' outer s, or in no orbital, as between the atoms. Most metals' empty p shells aren't projected on, so their neighbours' counts and shares take in part of that weight.", "The d shell of Sc is wide enough to take in part of the neighbours' states, so its weight in the filled states and at the Fermi level can be too high.", "These states are calculated without spin–orbit coupling, which would split In 5p.", "The remaining notes are on the crystal's structure and ground state.", "r²SCAN can give a metal moments that are too large, or that the real one lacks, and can choose the wrong order."], "values": {"filled_shells": {"Sc 3d": {"electrons_per_atom": 2.0, "centre_eV": -1.85, "lower_mark_eV": -5.3, "upper_mark_eV": -0.4}, "Mn 3d": {"electrons_per_atom": 5.7, "centre_eV": -2.9, "lower_mark_eV": -4.1, "upper_mark_eV": -0.9}, "In 5s": {"electrons_per_atom": 1.2, "centre_eV": -5.78, "lower_mark_eV": -8.9, "upper_mark_eV": -1.9}, "In 5p": {"electrons_per_atom": 2.1, "centre_eV": -3.42, "lower_mark_eV": -7.6, "upper_mark_eV": -0.8}}, "states_at_the_fermi_level_per_eV_per_atom": 0.41, "mean_states_per_eV_per_atom_in_ranges_from_the_fermi_level": {"−1.5 to 0 eV": 0.46, "−0.3 to 0 eV": 0.35, "0 to 0.3 eV": 0.41, "0 to 1.5 eV": 0.65}, "shares_at_the_fermi_level_percent": {"In 5p": 42, "Mn 3d": 22, "Sc 3d": 21, "In 5s": 11, "the rest": 5}, "states_at_the_fermi_level_per_eV_per_atom_of_its_element": {"Sc 3d": 0.6, "Mn 3d": 0.62, "In 5s": 0.063, "In 5p": 0.24}}, "structure": {"cell": {"a": 4.637, "c": 7.362}, "sites": [["Sc", "1a", 0, 0, 0], ["Mn", "1b", 0, 0, 0.5], ["In", "1c", 0.5, 0.5, 0], ["In", "4i", 0, 0.5, 0.2918]], "relaxed_in": "r²SCAN", "starting_structure": "a calculated one from the Alexandria database"}, "ground_state": {"method": "r²SCAN", "program": "our DFT code", "energy_above_hull_meV_per_atom": 5, "magnetic_order": "antiferromagnetic"}, "notes_on_the_results": {"notes": ["Within 1.5 eV of the Fermi level the density of states, per eV and atom and averaged over about 0.1 eV, is highest (1.10) at the upper end of that range. Within 1.5 eV of the Fermi level it is lowest (0.28) at −0.30 eV."]}, "run_times": {"this_property": ["Our DFT code, r²SCAN single point with density of states (14 atoms, 180 k-points, 900-point k-mesh for the density of states, spin-polarised): 55 s on 16 vCPUs (Intel Xeon)."]}}